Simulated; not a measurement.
{"formula": "Ba4CaMo3O12", "space_group": "Immm", "property": "magnetic ground state among collinear orders", "method": {"name": "r²SCAN+U (U = 2.7 eV on Mo)", "program": "dft", "known_error": "On oxides and halides with a U in our tests, it told rightly whether a magnet has a net moment or is an antiferromagnet in 158 of 184, missed measured ordered moments by 0.3 μB on average, and gave an order to 10 of 11 that really have none. Its competing phases and elements may have used any of our builds. Put on one zero, their energies agreed within 0.13 meV per atom in nine of ten, but about one magnetic run in fifty ended in another state."}, "notes": ["The moments are spins alone, and a site's is that within a sphere whose radius is about 0.4 of its atom's shortest bond. That holds only a third to three quarters of a 4d or 5d ion's spin.", "A label such as Mo1 counts that element's sites, in the structure's order.", "The gap in r²SCAN+U may be too narrow, but a U on Mo or W can also open a gap in a crystal that is really a metal.", "With a U, an order of the d orbitals can distort a crystal far more than it really does."], "caution": "Some of these results are doubtful; see the notes after them.", "values": {"magnetic_order": "antiferromagnetic", "kind_of_order_is_decided_in_this_method": true, "net_moment_μB_per_formula_unit": 0.0, "site_moments_μB": {"Mo1": [0.46, -0.46], "Mo2": [1.0, -1.0], "Mo3": [0.52, -0.52], "O6": [0.03, -0.03], "O4": [0.03, -0.03]}, "list_of_orders": [{"order": "the ground state's order (spins opposed in none of the Mo2–Mo3 pairs at 4.11 Å, none of the Mo1–Mo3 pairs at 4.15 Å and all of the Mo1–Mo2 pairs at 4.17 Å)", "energy_meV_per_magnetic_atom": -56}, {"order": "spins opposed in none of the Mo2–Mo3 pairs at 4.11 Å, all of the Mo1–Mo3 pairs at 4.15 Å and all of the Mo1–Mo2 pairs at 4.17 Å", "energy_meV_per_magnetic_atom": -51}, {"order": "spins opposed in half of the Mo2–Mo3 pairs at 4.11 Å, half of the Mo1–Mo3 pairs at 4.15 Å and all of the Mo1–Mo2 pairs at 4.17 Å", "energy_meV_per_magnetic_atom": -44}, {"order": "spins opposed in all of the Mo2–Mo3 pairs at 4.11 Å, all of the Mo1–Mo3 pairs at 4.15 Å and all of the Mo1–Mo2 pairs at 4.17 Å", "energy_meV_per_magnetic_atom": -31}, {"order": "parallel spins", "energy_meV_per_magnetic_atom": 0}]}, "structure": {"cell": {"a": 8.214, "b": 8.302, "c": 8.314}, "sites": [["Ba", "8k", 0.25, 0.25, 0.25], ["Ca", "2a", 0, 0, 0], ["Mo", "2b", 0, 0.5, 0.5], ["Mo", "2c", 0.5, 0.5, 0], ["Mo", "2d", 0.5, 0, 0.5], ["O", "4e", 0.2728, 0, 0], ["O", "4f", 0.2485, 0.5, 0], ["O", "4g", 0, 0.2742, 0], ["O", "4h", 0, 0.2563, 0.5], ["O", "4i", 0, 0, 0.2649], ["O", "4j", 0.5, 0, 0.2513]], "relaxed_in": "r²SCAN+U (U = 2.7 eV on Mo)", "starting_structure": "a calculated one from the Alexandria database"}, "ground_state": {"method": "r²SCAN+U", "program": "dft", "energy_above_hull_meV_per_atom": 18}, "notes_on_the_results": {"notes": ["By their coarse meshes of k-points, the list's energies can be several meV off.", "The crystal's structure is within 0.1 Å of space group I4/mmm.", "The crystal's relaxation began in space group Im-3m with 20 atoms in the primitive cell, and didn't keep that symmetry.", "Spins are parallel out to 4.11 Å, and opposed in all of the Mo2–Mo3 pairs at 5.87 Å and in all of the Mo2–Mo2 pairs at 7.17 Å. That leaves out the Mo atoms with smaller moments. The spins form alternating (001) layers, 4.2 Å apart. In the usual cubic axes of the undistorted crystal, they are (100) layers. The pairs that O bridges at over 140° are Mo–O–Mo at 4.11 Å (180°), all parallel; and Mo–O–Mo at 4.15 Å (180°), half opposed.", "This is the lowest state found from 15 collinear starts. The list's distances and energies, per magnetic atom, are from rougher runs with fewer k-points, on the structure relaxed from parallel spins. With the two compared states relaxed and with the full k-points, this state lies 57 meV per magnetic atom below parallel spins. The list leaves out further states, from −34 up. The atoms that count as magnetic here are 2/3 of the Mo.", "The electrons with a U may settle in several states, and this is the lowest that a search found in this cell. The orbitals with a U have less symmetry than the starting structure, and the atoms were free to follow. A run that starts from free atoms' orbitals, with high parallel spins, ends instead in a metal. That lies 5 meV per atom above the lowest state that a search of the orbitals finds, with both on a starting guess that a learned potential had relaxed and DFT hadn't."]}}